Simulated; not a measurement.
{"material": "amorphous SiO₂/largely crystalline HfO₂ with an oxide layer of 50% Be and 50% In", "family": "dipole layers between amorphous silica and largely crystalline hafnia", "design": {"dopant": "Be", "codopant": "In", "share": 50}, "added_cations_1e14_per_cm2": {"Be": 3.63, "In": 3.63}, "method": "Learned potentials made this structure. NEP89 quenched the two films, and PET-MAD relaxed them, and then, with every mass set to 25 u, melted the middle of the stack at 5000 K, held it at 3200 K for 4.5 ps, cooled it to 1400 K in 9 ps and then to 100 K, and relaxed it. r²SCAN at 500 eV (PAW, Γ point, dipole correction) then relaxed it for up to 12 steps, towards 0.12 eV/Å. Atoms tagged 0 stayed where the potentials put them, and those tagged 2 moved as one body. The undoped stacks' and crystalline oxides' values were calculated beforehand in the DFT code, with the same PAW files. A threshold shift is the vacuum step of a blank, which is the same stack with a layer of HfO₂, less this stack's.", "check_against_measurements": "This method missed its check: for six elements, differences between mean shifts were 0.32 V off, where 0.25 was allowed and predicting no change gives 0.44. That supports a large change's direction, and not its size. The other quantities are unchecked. No measured shift was compared for Be. No measured shift was compared for In.", "limits": "There is no silicon channel, gate metal or fixed charge, and the layer was put at the interface by hand. The potentials have no explicit long-range electrostatics. PET-MAD's energies favour large dipoles more than r²SCAN's do, so it probably exaggerates differences between layers. The slab's free faces can set its gap. The melt's height is fixed by an assumed volume for each oxide, which the added thickness mostly repeats.", "note": "This is one small glass. Its step scatters from glass to glass by 0.6 to 1.2 V, depending on the layer, so only the mean of many is a prediction. A state's shares are as the DFT code divides it among the atoms, and another division would give other shares.", "zero_of_the_shifts": "The blank only adds HfO₂ to HfO₂, which should shift nothing, yet its vacuum step lies 0.26 ± 0.05 V from that of the stack with no layer, for an unknown cause. So the zero of these shifts is unsure by about that much, and those from the blank were mostly more negative than the measured ones. This layer's mean shift is negative from the blank and positive from the stack with no layer, so the calculation doesn't show which way it moves a threshold.", "threshold_shift_of_all_cells_V": {"mean": -0.078, "standard_error": 0.077, "cells": 125, "mean_from_the_stack_with_no_layer": 0.182}, "r2SCAN": {"vacuum_step_hafnia_less_silica_eV": -0.574, "slab_gap_eV": 3.231, "highest_filled_state_shares": {"Si": 0.0, "O": 0.96, "Hf": 0.04, "In": 0.0, "Be": 0.0}, "lowest_empty_state_shares": {"Si": 0.04, "O": 0.55, "Hf": 0.03, "In": 0.35, "Be": 0.02}, "threshold_shift_V": -0.674, "largest_force_left_eV_per_angstrom": 0.086, "dopants": {"Be": {"effective_coordination_number": 3.16, "oxygen_bond_angstrom": 1.572, "share_of_its_oxygens_on_Si": 0.33, "share_of_its_oxygens_on_Hf": 0.67}, "In": {"effective_coordination_number": 4.35, "oxygen_bond_angstrom": 2.092, "share_of_its_oxygens_on_Si": 0.53, "share_of_its_oxygens_on_Hf": 0.59}}, "Si_O_Si_bridges": 40, "oxygens_on_one_Si": 16, "O_O_bonds": 0}, "structure_from_the_learned_potentials": {"cell_angstrom": [10.5, 10.5, 28.0], "elements": "Si O O O O O O Si O Si O O Si O Si Si O O O O O O O Si O Si Si Si O Si O O Si O Si O O O Si Si O O O O O O Si Si O O O O O O Si Si O O O O O Si Si O O O O Si O Si O Si Hf O O Hf O O Hf Hf Hf O O Hf O O Hf O O O O O O Hf Hf O O Hf O O O O O O O O Hf O O Hf O O Hf Hf O O Hf O O O O O O Hf O Hf O O O Hf O O O Hf Hf Hf Hf O O O O O Hf Hf In In Be Be In O O O O O O O O O In Be Be O", "tags": "111010101010111010011001010101100011111010010110000111001101001101000001211112221112221121212212111211121112221221221211222121111212212121212222111111111111111111", "positions_angstrom": [[8.948, 3.771, 14.229], [2.886, 9.881, 10.975], [3.789, 9.78, 17.347], [4.388, 4.452, 5.956], [8.634, 0.02, 10.455], [7.135, 4.186, 5.889], [2.345, 4.037, 11.391], [8.097, 5.47, 6.264], [7.959, 4.261, 10.125], [2.338, 1.19, 5.7], [6.392, 1.341, 9.694], [5.652, 2.505, 7.333], [5.788, 7.701, 9.5], [6.746, 6.437, 9.895], [0.436, 6.018, 15.252], [0.326, 8.301, 8.325], [0.449, 9.794, 13.572], [5.387, 7.601, 7.934], [7.51, 8.94, 6.867], [7.965, 2.214, 11.61], [2.365, 0.507, 15.374], [2.685, 3.723, 7.668], [7.8, 0.941, 7.458], [1.134, 3.094, 10.909], [9.202, 10.196, 5.312], [8.6, 3.663, 11.462], [0.176, 9.542, 5.643], [2.609, 9.636, 16.224], [9.549, 5.746, 5.564], [3.01, 0.96, 10.967], [8.672, 8.308, 11.894], [5.148, 8.707, 5.672], [6.307, 1.23, 8.105], [0.181, 9.492, 7.257], [2.788, 8.339, 10.448], [5.855, 9.383, 14.278], [9.538, 8.29, 9.335], [4.327, 7.856, 10.18], [7.322, 5.212, 9.006], [5.132, 10.328, 5.928], [10.127, 4.715, 14.796], [1.743, 5.409, 5.728], [5.978, 4.854, 8.17], [2.968, 8.371, 15.233], [0.517, 6.892, 7.535], [3.259, 1.633, 9.502], [6.614, 0.166, 13.728], [0.481, 6.482, 5.961], [0.49, 7.967, 5.175], [2.345, 2.781, 5.243], [3.814, 0.568, 5.383], [6.877, 8.854, 9.873], [1.726, 8.385, 9.208], [1.539, 1.585, 11.611], [2.765, 4.144, 6.098], [6.256, 7.944, 6.603], [8.305, 4.418, 12.863], [6.523, 0.166, 12.094], [8.501, 5.274, 7.84], [4.153, 1.441, 11.97], [6.557, 0.323, 5.265], [7.849, 10.387, 6.196], [7.354, 0.905, 10.939], [2.227, 2.858, 14.46], [1.267, 0.123, 5.071], [10.212, 3.614, 11.381], [5.297, 0.058, 7.554], [2.272, 2.344, 8.414], [1.971, 1.234, 7.284], [5.749, 4.013, 6.779], [7.004, 6.656, 5.984], [8.448, 8.903, 10.392], [9.946, 2.227, 22.494], [4.606, 0.507, 19.19], [7.112, 3.882, 19.228], [0.674, 5.928, 18.718], [6.97, 7.512, 19.214], [3.548, 3.976, 22.921], [2.105, 7.475, 21.399], [4.696, 5.724, 22.487], [3.161, 3.892, 17.812], [6.018, 1.603, 14.305], [1.338, 9.193, 17.049], [9.944, 5.727, 22.503], [5.946, 5.725, 20.902], [5.988, 0.474, 22.868], [0.452, 2.27, 18.709], [1.849, 3.899, 19.341], [8.796, 7.478, 22.929], [6.75, 2.16, 17.142], [8.799, 0.483, 22.929], [1.91, 0.454, 19.182], [8.797, 3.975, 22.924], [4.694, 9.222, 22.492], [8.296, 7.646, 17.347], [0.695, 9.22, 20.917], [9.845, 0.497, 19.076], [8.351, 0.489, 17.665], [7.712, 3.816, 15.318], [0.739, 3.978, 22.867], [5.447, 7.053, 15.36], [4.668, 7.314, 18.171], [10.38, 6.381, 16.728], [3.223, 9.223, 21.105], [8.001, 7.845, 15.205], [9.709, 7.445, 18.869], [3.914, 6.727, 16.365], [8.475, 2.228, 21.105], [0.739, 0.477, 22.867], [7.361, 7.477, 21.395], [9.469, 2.085, 17.185], [3.547, 7.475, 22.92], [9.946, 9.226, 22.504], [5.939, 5.628, 18.731], [8.474, 9.229, 21.118], [3.22, 5.725, 21.104], [9.128, 8.749, 13.77], [0.702, 2.226, 20.912], [4.858, 4.932, 16.916], [7.136, 0.563, 19.277], [0.694, 5.73, 20.915], [3.226, 2.224, 21.11], [5.988, 3.982, 22.867], [5.728, 2.164, 18.907], [3.548, 0.473, 22.923], [5.56, 9.113, 18.747], [6.876, 9.297, 17.318], [9.389, 9.368, 17.203], [2.359, 5.677, 17.52], [7.362, 0.478, 21.401], [1.747, 7.584, 19.327], [8.473, 5.728, 21.114], [5.987, 7.471, 22.863], [5.738, 3.096, 15.503], [7.359, 3.978, 21.395], [0.398, 9.181, 18.781], [4.694, 2.225, 22.5], [2.074, 5.678, 15.0], [5.948, 2.231, 20.917], [7.472, 5.76, 17.413], [0.738, 7.477, 22.877], [5.948, 9.221, 20.91], [2.11, 3.975, 21.395], [2.111, 0.474, 21.396], [0.807, 1.298, 13.919], [1.869, 8.235, 13.474], [2.666, 1.98, 15.916], [2.728, 4.331, 14.68], [3.662, 3.197, 12.705], [0.154, 7.27, 14.238], [4.32, 4.224, 14.334], [1.752, 2.502, 17.154], [2.246, 7.472, 11.693], [10.021, 4.166, 18.639], [9.604, 2.336, 13.999], [8.2, 10.457, 14.114], [4.121, 2.412, 16.577], [4.598, 3.847, 19.174], [8.388, 3.877, 17.41], [6.408, 8.138, 14.949], [3.267, 0.177, 18.551], [1.0, 2.779, 9.326]]}, "structure_after_r2SCAN": {"cell_angstrom": [10.5, 10.5, 28.0], "elements": "Si O O O O O O Si O Si O O Si O Si Si O O O O O O O Si O Si Si Si O Si O O Si O Si O O O Si Si O O O O O O Si Si O O O O O O Si Si O O O O O Si Si O O O O Si O Si O Si Hf O O Hf O O Hf Hf Hf O O Hf O O Hf O O O O O O Hf Hf O O Hf O O O O O O O O Hf O O Hf O O Hf Hf O O Hf O O O O O O Hf O Hf O O O Hf O O O Hf Hf Hf Hf O O O O O Hf Hf In In Be Be In O O O O O O O O O In Be Be O", "tags": "111010101010111010011001010101100011111010010110000111001101001101000001211112221112221121212212111211121112221221221211222121111212212121212222111111111111111111", "positions_angstrom": [[8.909, 4.069, 14.142], [2.732, 9.925, 11.031], [3.667, 10.147, 17.227], [4.388, 4.452, 5.956], [8.641, 0.076, 10.332], [7.135, 4.186, 5.889], [2.461, 4.086, 11.244], [8.097, 5.47, 6.264], [7.94, 4.264, 10.075], [2.338, 1.19, 5.7], [6.426, 1.447, 9.677], [5.652, 2.505, 7.333], [5.775, 7.742, 9.499], [6.705, 6.454, 9.895], [0.402, 6.32, 15.105], [0.326, 8.301, 8.325], [0.376, 10.111, 13.455], [5.387, 7.601, 7.934], [7.51, 8.94, 6.867], [8.207, 2.252, 11.537], [2.309, 0.87, 15.231], [2.685, 3.723, 7.668], [7.8, 0.941, 7.458], [1.171, 3.23, 10.838], [9.202, 10.196, 5.312], [8.676, 3.765, 11.399], [0.176, 9.542, 5.643], [2.512, 9.995, 16.084], [9.549, 5.746, 5.564], [2.92, 1.006, 10.998], [8.635, 8.481, 11.89], [5.148, 8.707, 5.672], [6.307, 1.23, 8.105], [0.181, 9.492, 7.257], [2.757, 8.386, 10.444], [5.738, 9.852, 14.316], [9.54, 8.292, 9.335], [4.318, 7.976, 10.173], [7.311, 5.243, 8.996], [5.132, 10.328, 5.928], [10.12, 5.048, 14.539], [1.743, 5.409, 5.728], [5.978, 4.854, 8.17], [2.879, 8.734, 15.094], [0.517, 6.892, 7.535], [3.23, 1.624, 9.518], [6.561, 0.55, 13.68], [0.481, 6.482, 5.961], [0.49, 7.967, 5.175], [2.345, 2.781, 5.243], [3.814, 0.568, 5.383], [6.876, 8.887, 9.834], [1.734, 8.418, 9.175], [1.474, 1.718, 11.58], [2.765, 4.144, 6.098], [6.256, 7.944, 6.603], [8.244, 4.569, 12.727], [6.547, 0.376, 12.046], [8.501, 5.274, 7.84], [4.053, 1.427, 12.031], [6.557, 0.323, 5.265], [7.849, 10.387, 6.196], [7.437, 1.018, 10.884], [2.202, 3.195, 14.29], [1.267, 0.123, 5.071], [10.291, 3.864, 11.326], [5.297, 0.058, 7.554], [2.272, 2.344, 8.414], [1.971, 1.234, 7.284], [5.749, 4.013, 6.779], [7.004, 6.656, 5.984], [8.444, 8.966, 10.351], [9.815, 2.634, 22.337], [4.479, 0.933, 19.028], [7.001, 4.285, 19.072], [0.605, 6.308, 18.558], [6.842, 7.926, 19.069], [3.417, 4.383, 22.764], [1.975, 7.882, 21.242], [4.566, 6.131, 22.33], [3.056, 4.27, 17.626], [5.991, 2.058, 14.098], [1.207, 9.583, 16.868], [9.813, 6.134, 22.345], [5.815, 6.132, 20.745], [5.857, 0.881, 22.711], [0.358, 2.655, 18.558], [1.763, 4.282, 19.167], [8.666, 7.885, 22.772], [6.653, 2.558, 16.986], [8.669, 0.89, 22.772], [1.792, 0.844, 19.024], [8.666, 4.382, 22.767], [4.564, 9.629, 22.335], [8.139, 8.062, 17.246], [0.565, 9.627, 20.76], [9.731, 0.89, 18.923], [8.251, 0.9, 17.514], [7.679, 4.227, 15.217], [0.608, 4.385, 22.71], [5.35, 7.408, 15.111], [4.599, 7.697, 17.949], [10.335, 6.61, 16.584], [3.093, 9.63, 20.948], [7.882, 8.209, 15.118], [9.612, 7.819, 18.679], [3.845, 7.083, 16.159], [8.344, 2.635, 20.948], [0.609, 0.884, 22.71], [7.23, 7.884, 21.238], [9.371, 2.507, 17.066], [3.417, 7.882, 22.762], [9.816, 9.633, 22.347], [5.81, 6.025, 18.582], [8.343, 9.636, 20.961], [3.089, 6.132, 20.946], [9.066, 9.08, 13.732], [0.572, 2.633, 20.754], [4.787, 5.282, 16.711], [7.016, 0.966, 19.116], [0.563, 6.137, 20.758], [3.096, 2.631, 20.953], [5.858, 4.389, 22.71], [5.621, 2.564, 18.755], [3.418, 0.88, 22.766], [5.426, 9.524, 18.59], [6.747, 9.702, 17.177], [9.266, 9.76, 17.058], [2.317, 6.078, 17.388], [7.231, 0.885, 21.244], [1.636, 7.991, 19.162], [8.342, 6.135, 20.957], [5.857, 7.878, 22.706], [5.678, 3.532, 15.381], [7.228, 4.385, 21.238], [0.283, 9.571, 18.62], [4.564, 2.632, 22.342], [2.044, 6.0, 14.852], [5.818, 2.638, 20.76], [7.343, 6.169, 17.276], [0.607, 7.884, 22.72], [5.818, 9.628, 20.753], [1.979, 4.382, 21.237], [1.98, 0.881, 21.239], [0.753, 1.611, 13.83], [1.788, 8.567, 13.327], [2.603, 2.352, 15.758], [2.7, 4.682, 14.411], [3.764, 3.28, 12.632], [0.099, 7.622, 14.167], [4.29, 4.568, 14.105], [1.665, 2.861, 16.99], [2.216, 7.523, 11.688], [9.928, 4.556, 18.55], [9.54, 2.615, 14.004], [8.137, 10.796, 14.087], [4.045, 2.794, 16.386], [4.49, 4.253, 18.995], [8.315, 4.317, 17.307], [6.3, 8.54, 14.845], [3.149, 0.584, 18.401], [0.98, 2.811, 9.281]]}, "run_times": ["melt and quench of 2 cells with the learned potential PET-MAD, 64 runs (162 atoms): 2,107 to 5,176 s each on 4 vCPUs (AMD EPYC, Intel Xeon).", "r²SCAN relaxation, 128 runs (162 atoms): 114 to 849 s each on 16 vCPUs (AMD EPYC, Intel Xeon).", "HSE06 single point, 4 runs (162 atoms): 663 to 802 s each on 16 vCPUs (Intel Xeon)."]}